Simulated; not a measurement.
{"formula": "La2ZnMnO6", "space_group": "R-3", "property": "band gap", "method": {"name": "HSE06, without phonons or spin–orbit coupling", "program": "dft", "known_error": "In our tests on 44 magnetic insulators of 3d metals, HSE06 missed the measured gap, mostly an edge of absorption, by 0.7 eV on average, and was usually too wide."}, "notes": ["Whether the gap is direct is judged in the zone of the magnetic cell, which is twice as large as the crystal's primitive cell and folds its bands.", "Excitations within a partly filled d shell can absorb light far below this gap.", "The remaining notes are on the crystal's structure and ground state.", "r²SCAN+U can choose the wrong magnetic order, or give one to a crystal that really has none."], "values": {"band_gap_eV": 3.59, "gap_type": "direct", "least_direct_gap_eV": 3.59, "sizes_of_the_largest_moments_within_atomic_spheres_μB": {"Mn": 2.62}}, "structure": {"cell": {"a": 5.551, "c": 13.277}, "sites": [["La", "6c", 0, 0, 0.2505], ["Zn", "3a", 0, 0, 0], ["Mn", "3b", 0, 0, 0.5], ["O", "18f", 0.016, 0.4437, 0.2479]], "relaxed_in": "r²SCAN+U (U = 1.7 eV on Mn)", "starting_structure": "a calculated one from the Materials Project"}, "ground_state": {"method": "r²SCAN+U", "program": "dft", "energy_above_hull_meV_per_atom": 0, "band_gap_eV": 2.48, "magnetic_order": "antiferromagnetic"}, "run_times": {"this_property": ["HSE06 single point (20 atoms, 32 k-points, spin-polarised): 52 s on 16 vCPUs (Intel Xeon)."]}}